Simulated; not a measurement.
{"formula": "ThP7", "space_group": "P2_12_12_1", "property": "Bader charges", "method": {"name": "r²SCAN, with Bader's analysis of the density", "program": "our DFT code", "known_error": "In our tests on over 100 crystals, our DFT code's and VASP's mean charges of an element differed by 0.01 e in the median, and by about 0.3 e at most, in perchlorates, where our DFT code's match a calculation with all the electrons."}, "notes": ["Sites are numbered by element in the order of the structure's list, and are given only where an element's atoms differ by 0.05 e or more.", "A Bader charge is not an oxidation state: in a salt it's usually smaller, and in an alloy it also counts how the atoms share the space.", "Our own script averages the atoms' charges, and gives any maximum of the density on a bond between two like atoms of a non-metal or metalloid to those atoms.", "Electrons between the atoms, as in an electride, count as an atom's unless the density has a maximum there.", "The values leave out spin–orbit coupling."], "values": {"mean_charges_e": {"Th": 2.1, "P": -0.3}, "charges_of_unlike_sites_e": {"P1": -0.19, "P2": -0.16, "P3": -0.47, "P4": -0.43, "P5": -0.43, "P6": -0.18, "P7": -0.24}, "mean_basin_volumes_Å3": {"Th": 20.6, "P": 18.8}}, "structure": {"cell": {"a": 5.678, "b": 10.26, "c": 10.45}, "sites": [["Th", "4a", 0.1367, 0.0124, 0.3305], ["P", "4a", 0.0107, 0.7573, 0.4995], ["P", "4a", 0.0482, 0.766, 0.7135], ["P", "4a", 0.0545, 0.0516, 0.0505], ["P", "4a", 0.1371, 0.5588, 0.7414], ["P", "4a", 0.1812, 0.7472, 0.2042], ["P", "4a", 0.2089, 0.5514, 0.9488], ["P", "4a", 0.2317, 0.2421, 0.5006]], "relaxed_in": "r²SCAN", "starting_structure": "a calculated one from the Materials Project"}, "ground_state": {"method": "r²SCAN", "program": "our DFT code", "energy_above_hull_meV_per_atom": 29, "magnetic_order": "none"}, "run_times": {"this_property": ["Our DFT code, r²SCAN single point with Bader charges (32 atoms, 160 k-points): 45 s on 16 vCPUs (AMD EPYC)."]}}